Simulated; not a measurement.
{"formula": "InSiSe3", "space_group": "C2/m", "property": "point defect", "of": {"defect": "Cl on Se's site", "site": ["Se", "4i", 0.3118, 0, 0.3888]}, "method": {"name": "r²SCAN+rVV10 supercell at one k-point, searched from several starting structures in PBEsol, corrected for its size, and set against HSE06's band edges", "program": "VASP 6.6.1, with our DFT code for the band edges and the permittivity, and pydefect 0.10.1 for the correction"}, "notes": ["Only the nearest neighbours are listed, so longer bonds may be left out."], "caution": "Some of these results are doubtful; see the notes after them.", "structure": {"cell": {"a": 13.063, "b": 3.724, "c": 10.424, "beta": 91.78}, "sites": [["In", "4i", 0.0912, 0, 0.4362], ["Si", "4i", 0.403, 0, 0.2054], ["Se", "4i", 0.1432, 0, 0.9197], ["Se", "4i", 0.3118, 0, 0.3888], ["Se", "4i", 0.4239, 0, 0.7574]], "relaxed_in": "r²SCAN+rVV10", "starting_structure": "a calculated one from the Alexandria database"}, "values": {"host_band_gap_eV": 1.25, "stable_charges": [1, -1], "transition_levels": [{"charges": "+1/-1", "above_valence_band_eV": 1.06, "below_conduction_band_eV": 0.19}], "formation_energy_with_fermi_level_at_valence_band_top_eV": {"+1": -0.08, "-1": 2.05}, "formation_energy_with_fermi_level_in_mid_gap_eV": 0.55, "growth_for_these_energies": {"favours_the_defect": "most", "chemical_potentials_from_elements_at_0_K_eV": {"Cl": -1.88, "Se": -0.76}, "in_equilibrium_with": ["the phases into which the crystal would decompose, in its place", "elemental Si", "solid SiSe₂ (structure by analogy)", "solid SiCl₄ from the Materials Project"]}}, "ground_state": {"method": "r²SCAN+rVV10", "program": "our DFT code", "energy_above_hull_meV_per_atom": 112, "magnetic_order": "none"}, "notes_on_the_results": {"notes": ["Charges from +1 to −1 were calculated, in a supercell of 50 atoms whose images lie 10.4 Å apart. There, at one mean-value k-point, away from Γ, VASP relaxed twelve defect structures with PBEsol, and then, with r²SCAN+rVV10, the best at each charge that the defect held. A relaxation stops, often at its first step in the second functional, once it is predicted to gain under 4 meV more in the first or 8 meV in the second, and that gain is counted. One that runs out of steps may have up to 50 meV left. The size correction (after Kumagai and Oba) uses a static permittivity of 8.6 to 19.3 by axis. Of three sites it is on the one that is lowest at a charge of +1, by 0.20 and 0.75 eV in PBEsol. Its other charges were started only there, and on another site its levels may differ.", "Aligned by the mean electrostatic potential, HSE06's valence-band top lies 0.16 eV below r²SCAN+rVV10's, and its conduction-band bottom 0.20 eV above r²SCAN+rVV10's, whose gap is 0.90 eV with the supercell's settings. Unless it is said below, a deep level stays put while those edges move, so its depth changes by that edge's shift.", "The level (+1/−1) takes more than one electron at once (negative U), and there the charge 0 lies 0.17 eV higher by a hydrogen-like estimate.", "At a charge of +1, it has 1 Si at 2.10 Å, where Se had 1 Si at 2.28 Å, and lies 0.4 Å off the site. At a charge of −1, it has 3 In at 2.62 to 2.94 Å, where Se had 1 Si at 2.28 Å and 2 In at 2.87 Å (of which 1 Si is now 3.97 Å away), and one Si atom has moved 1.6 Å away from the defect's site.", "These energies put the crystal 59 meV per atom above its competing phases of other formulas, so it is taken as level with them, which narrows the chemical potentials' range or fixes them.", "At a charge of −1 the extra electrons spread widely from each of the search's usual starting structures that settled in PBEsol, whose conduction band lies too low. So three distorted starting structures were relaxed again at a k-point where that band lies 0.48 eV higher. The lowest structure that kept those electrons localised was relaxed in r²SCAN+rVV10 at the usual k-point, and kept them there too.", "Cl₂ is taken as no richer than at 1000 K and 1 bar, and all else is at 0 K. With the Fermi level less than 0.08 eV above the valence-band top its energy is below zero, so it would form until it had pushed the Fermi level back. No growth is in equilibrium with so unstable a crystal. Its own atoms' chemical potentials are on average 0.06 eV higher than those that are used, and one element's may be many times that, which would shift the formation energies, but not the levels.", "The remaining notes are on the crystal's structure and ground state.", "The crystal lies 112 meV per atom above another structure of this formula, one built by analogy with a form of InSiTe₃, in space group P-31m.", "At its size, the gap in r²SCAN+rVV10 is typically 20 to 40% too narrow, by our tests, and can be under half the real one."], "on_the_method": {"known_error": "Twenty donors' levels were 0.15 eV from measured ones on average, but the seven deeper than 0.1 eV were 0.4 off and the worst 1.4; formation energies were 0.5 eV off for Schottky and Frenkel pairs, nearly all in halides, and a like calculation of neutral oxygen vacancies was 0.8 eV off."}}, "run_times": {"this_property": ["Our DFT code, r²SCAN single point, 2 runs (10 atoms): 14 s (40 k-points) and 23 s (160 k-points) on 4 vCPUs (AMD EPYC).", "Our DFT code, r²SCAN single point with band energies (10 atoms, 40 k-points, bands at 100 k-points): 13 s on 16 vCPUs (AMD EPYC).", "Our DFT code, r²SCAN single point with band energies, 2 runs (10 atoms, 40 k-points): 21 s (bands at 54 k-points) and 25 s (bands at 50 k-points) on 4 vCPUs (AMD EPYC).", "Our DFT code, HSE06 single point with band energies (10 atoms, 80 k-points, bands at 4 k-points): 3.2 min on 16 vCPUs (AMD EPYC).", "Our DFT code, r²SCAN single point with band energies (10 atoms, 96 k-points, bands at 4 k-points): 28 s on 4 vCPUs (Intel Xeon).", "Our DFT code, r²SCAN DFPT Γ-point phonons, permittivity and Born charges with their ground state (10 atoms, 96 k-points, further k-points of its own for the field's response): 44 s on 16 vCPUs (AMD EPYC).", "pydefect, finite-size charge corrections, 12 runs: 2 s each on 4 vCPUs (AMD EPYC), summing to 24 s.", "Its runs, timed or not, include those on the perfect crystal, and any on an element, but not those behind its hull of competing phases."]}}